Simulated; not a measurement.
{"material": "amorphous Zn₅₃In₃₄Al₁₃ oxide", "nominal_atomic_percent": {"Al": 5.82, "In": 15.21, "O": 55.26, "Zn": 23.71}, "how_its_cells_were_made": "The learned potential PET-MAD-S 1.6 cooled 6 melts of about 100 atoms (starting temperature 2700 to 3200 K) at 60 to 69 K/ps, with its pressure corrected to DFT's, to 45% of their starting temperature, and then to 300 K in a few ps. VASP, in r²SCAN+rVV10 without spin, then relaxed each glass's atoms and volume at 0 K. Springs kept the hot anions from pairing. So fast a quench leaves more disorder than a real glass has, and the composition may really crystallise or unmix.", "cell": "Number 3 of 6. One cell's values scatter about the glass's.", "atoms_in_the_cell": {"Al": 5, "In": 15, "O": 53, "Zn": 23}, "structure": {"method": "A learned potential's quench, last relaxed in r²SCAN+rVV10 by our DFT code.", "cubic_cell_side_angstrom": 10.621, "positions_angstrom": {"Al": [[2.94, 8.26, 7.4], [5.49, 4.36, 5.76], [6.79, 0.54, 7.48], [1.35, 9.43, 10.03], [1.84, 7.47, 1.91]], "In": [[4.82, 9.12, 1.84], [5.66, 8.02, 6.4], [6.43, 6.44, 1.12], [8.62, 3.74, 0.03], [0.25, 3.37, 8.15], [1.9, 1.95, 10.39], [3.57, 0.49, 8.05], [2.5, 2.78, 5.95], [6.05, 1.64, 10.55], [0.01, 10.11, 2.57], [8.36, 6.21, 6.9], [8.11, 9.78, 4.74], [6.17, 8.81, 9.5], [5.56, 1.14, 4.62], [2.97, 9.78, 4.66]], "O": [[5.89, 3.21, 4.48], [0.66, 6.65, 2.91], [1.4, 5.0, 8.74], [7.82, 5.57, 2.6], [2.63, 0.06, 9.99], [8.92, 8.72, 3.09], [2.23, 9.93, 6.93], [2.44, 6.34, 0.73], [1.48, 1.11, 2.01], [6.65, 7.2, 8.07], [10.53, 10.11, 9.33], [3.63, 1.11, 5.56], [6.24, 10.23, 6.03], [3.63, 6.57, 7.7], [4.42, 4.92, 9.77], [9.14, 4.48, 8.12], [6.97, 0.33, 3.38], [4.9, 7.73, 0.18], [5.46, 1.26, 8.43], [9.87, 5.37, 0.46], [9.13, 0.31, 1.25], [10.03, 3.7, 3.18], [10.46, 2.48, 10.02], [6.72, 4.71, 6.98], [4.51, 9.13, 8.09], [7.27, 5.29, 10.17], [9.62, 5.93, 5.25], [5.05, 5.14, 2.16], [4.19, 0.04, 3.17], [3.27, 8.01, 2.84], [6.07, 10.27, 0.58], [3.76, 8.19, 5.65], [2.32, 2.39, 8.26], [4.22, 2.28, 0.66], [4.14, 3.8, 6.7], [7.34, 2.79, 1.51], [6.11, 7.81, 2.82], [7.58, 10.1, 8.64], [5.04, 5.94, 5.15], [0.32, 2.68, 6.17], [9.54, 7.3, 8.32], [7.78, 1.71, 6.59], [1.34, 7.48, 6.44], [1.01, 9.31, 4.27], [7.72, 7.99, 0.25], [9.44, 10.04, 6.4], [9.59, 0.83, 3.97], [1.95, 3.63, 1.01], [1.97, 8.11, 9.03], [7.8, 2.18, 9.5], [1.12, 8.89, 1.1], [7.55, 7.77, 5.52], [1.97, 4.62, 5.1]], "Zn": [[0.01, 4.32, 4.93], [0.76, 6.72, 8.15], [3.11, 5.98, 5.88], [9.55, 1.38, 5.8], [4.56, 6.61, 3.42], [9.78, 5.52, 2.46], [5.92, 5.49, 8.71], [7.85, 7.11, 3.73], [0.5, 7.15, 4.71], [6.57, 4.02, 2.85], [3.82, 4.33, 0.93], [1.1, 5.15, 0.1], [8.36, 1.57, 2.64], [9.27, 0.8, 10.0], [3.49, 6.84, 9.77], [7.86, 9.45, 1.53], [3.28, 4.42, 8.33], [3.39, 1.24, 1.98], [0.55, 9.4, 6.23], [8.81, 6.66, 10.0], [7.73, 3.21, 7.74], [0.77, 2.82, 2.39], [9.23, 9.21, 8.2]]}}, "density": {"method": "The volume that VASP's r²SCAN+rVV10 gave after the learned potential's quench.", "known_error": "It was 4% from the measured density (root mean square) in 45 oxide glasses and dense films.", "g_per_cm3": 5.83}, "thermal_conductivity": {"method": "Calculated by the harmonic theory of Allen and Feldman, in r²SCAN+rVV10 without spin, by our plane-wave PAW DFT code. That relaxed the cell's atoms again at its volume, to 0.003 eV/Å, and found its force constants by perturbation theory, at 500 eV and Γ. They were interpolated to 4×4×4 wavevectors, with the long-ranged forces of the Born charges. A mode's diffusivity sums its couplings to the others by the heat flux, and we gave that sum's delta function a Gaussian's standard deviation of 1.1 meV, which is four spacings of the lower half of the modes. The modes have Bose–Einstein statistics, and the structure is frozen at every temperature. Anharmonicity, the long free paths of sound waves, any electrons' heat and a film's interfaces are left out.", "known_error": "It usually reads low, and it failed its check on films. For about 55 bulk oxide glasses at room temperature, it gave a median 0.8 of the measured value, and 0.65 to 1.1 for eight in ten. About a quarter of those were measured as diffusivities, which we multiplied by our own heat capacities. For 19 oxide and nitride films the median was 0.8 too, but that range was 0.5 to 1.6, and it predicted the changes between one laboratory's films no better than assuming none. In–Zn and In–Ga–Zn oxides read 0.45 to 0.75, and no oxide of Hf or Zr could be checked. Other temperatures are nearly unchecked, and the cold values can be much lower still, as Si₃N₄'s was at 100 K.", "at_300_k_w_per_m_k": 0.741, "along_x_y_and_z_at_300_k_w_per_m_k": [0.765, 0.745, 0.713], "by_temperature_w_per_m_k": {"100 K": 0.427, "150 K": 0.554, "200 K": 0.641, "250 K": 0.7, "300 K": 0.741, "400 K": 0.79, "500 K": 0.816, "600 K": 0.832}}, "dielectric_response": {"method": "Perturbation theory in r²SCAN+rVV10 by our DFT code, on a shifted 2×2×2 mesh, with the ions' part from the harmonic modes at Γ. One soft mode can dominate that part in a cell.", "known_error": "These weren't themselves checked against measurements. In 356 oxide cells both constants were a median 2% above those of a method in VASP, whose static constant erred by about 25% against measured oxides. That one was 1.6 to 1.8 times too high for five of nine films with much La or Zr, and only 0.4 to 0.6 of the four highest measured constants, those of Nb₂O₅, SrTa₂O₆, LaLuO₃ and a bismuth borate.", "electronic_dielectric_constant": 4.15, "static_dielectric_constant": 15.3, "mean_born_charges_e": {"Al": 2.75, "In": 3.18, "O": -2.06, "Zn": 2.08}}, "run_times": ["r²SCAN+rVV10 relaxation, perturbation theory with a field and Allen–Feldman sums in our DFT code (96 atoms): 510 s on 16 vCPUs (AMD EPYC)."]}